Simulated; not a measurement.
{"formula": "CsNaSn2Br6", "space_group": "R3", "property": "Mössbauer parameters", "of": {"nucleus": "119Sn"}, "method": {"name": "r²SCAN+rVV10", "program": "dft", "known_error": "In our tests its isomer shifts missed 27 measured ones by 0.12 mm/s on average, and its splittings were typically a quarter off, and too large for tin(II)."}, "notes": ["The parameters are for atoms at rest. Velocities are for the γ ray of 23.87 keV. The splitting has the sign of eQVzz, for the excited level's tabulated quadrupole moment Q of −132 mb (Stone, IAEA, INDC(NDS)-0833, 2021). A site's number counts its element's sites in the structure's order.", "The isomer shift is against CaSnO₃ or SnO₂, from the density at the nucleus by a straight line that is fitted to the measured shifts of 27 sites. How well it ranks similar crystals hasn't been tested.", "Spin–orbit coupling is left out, which can move the gradients at and beside Sn. In our tests it moved some heavy elements' by next to nothing, and Bi's in Bi₂Se₃ by over half.", "The remaining notes are on the crystal's structure and ground state.", "The gap of a halide in r²SCAN+rVV10 is typically 25 to 35% too narrow, by our tests.", "With spin–orbit coupling a gap in r²SCAN+rVV10 is usually too narrow, so it needn't be nearer the real one than the gap without."], "values": {"sites": {"Sn1": {"isomer_shift_mm_per_s": 3.96, "quadrupole_splitting_mm_per_s": 0.25, "Vzz_1e21_V_per_m2": -2.96, "asymmetry": 0, "Vzz_axis": "along c"}, "Sn2": {"isomer_shift_mm_per_s": 3.91, "quadrupole_splitting_mm_per_s": 0.41, "Vzz_1e21_V_per_m2": -4.94, "asymmetry": 0, "Vzz_axis": "along c"}}, "mean_isomer_shift_mm_per_s": 3.94}, "structure": {"cell": {"a": 7.759, "c": 21.002}, "sites": [["Cs", "3a", 0, 0, 0], ["Na", "3a", 0, 0, 0.4688], ["Sn", "3a", 0, 0, 0.2678], ["Sn", "3a", 0, 0, 0.783], ["Br", "9b", -0.0002, 0.5557, 0.0416], ["Br", "9b", 0.0283, 0.3622, 0.8652]], "relaxed_in": "r²SCAN+rVV10", "starting_structure": "a calculated one from the Alexandria database"}, "ground_state": {"method": "r²SCAN+rVV10", "program": "dft", "energy_above_hull_meV_per_atom": 62, "magnetic_order": "none"}, "notes_on_the_results": {"notes": ["By Löwdin's projections, Sn1's valence shell holds 1.91 s and 1.51 p electrons, of which the p orbital along the axis of Vzz holds 0.54 electrons, and the two across it 0.49 each on average; Sn2's valence shell holds 1.90 s and 1.53 p electrons, of which the p orbital along the axis of Vzz holds 0.55 electrons, and the two across it 0.49 each on average. These counts move charge from anions to cations, so they compare only between sites with like neighbours, and to about 0.03 electron. In our tests an imbalance of under 0.2 electron followed the gradient poorly. In a few test crystals an s electron was worth about +3.6 mm/s of shift, and a p electron −0.4."]}, "run_times": {"this_property": ["r²SCAN+rVV10 single point with electric field gradients (10 atoms, 5×5×5 k-mesh): 60 s on 4 vCPUs (Intel Xeon).", "r²SCAN+rVV10 single point (10 atoms, 5×5×5 k-mesh): 47 s on 4 vCPUs (Intel Xeon).", "Together these used 7.1 vCPU-minutes."]}}